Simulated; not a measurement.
{"material": "Zr₂Si on AlGaN₂(000-1)", "family": "contacts to nitride semiconductors", "design": {"semiconductor": "AlGaN2", "face": "(000-1)", "contact": "Zr2Si"}, "name": "Zr₂Si on AlGaN₂(000-1)", "semiconductor": "AlGaN2", "semiconductor_face": "(000-1)", "contact": "Zr2Si", "contact_structure": "relaxed from COD 2310931", "contact_space_group": "I4/mcm", "spin": "none, so any magnetic order is left out", "terminating_element": null, "segregated_element": null, "method": "Periodic cells of alternating semiconductor and contact, each with two interfaces and its own orientation of the contact, which takes the strain. The learned potential PET-MAD chose each cell's endings and arrangement. Our DFT code then relaxed all but the semiconductor's middle in r²SCAN (PAW, 480 eV). A barrier joins r²SCAN's Fermi level to the bulk's HSE06 band edges through the electrostatic potential in that middle, with spin–orbit coupling in the valence edge. It is the named face's, and the interface energy is the mean of that face's and the opposite one's. The interface energy is against the bulk semiconductor and the strained contact, whose strain energy is the learned potential's, at the chemical potentials given, which are in the middle of any range that is left free, and against the pure element for any added atoms. That with no reservoir has each cell at the potentials that favour it least, of those that the two crystals allow with the difference between the two mixed elements held as given. A relaxation has settled once its forces are under 0.12 eV/Å and the next step promises under 0.03 eV, or once they are under 0.35 eV/Å and two steps have gained under 0.03 eV.", "check_against_measurements": {"summary": "This method failed its comparison with measurements on such contacts. Against published electron barriers of 13 contacts on GaN and AlN, it was 1.16 eV off (root mean square), though studies of n-type and p-type layers differ by more than that among themselves. Within one study, the difference between two contacts was 1.00 eV off, which is worse than the 0.42 eV of predicting none. AlGaN₂, BN, most compounds and interface energies are unchecked. That comparison came before the search was made to favour stoichiometric faces, and a rerun of most of its cases was still worse than predicting none. The calculated gaps of GaN and AlN are 3.15 and 5.61 eV, against a measured 3.43 (Liu et al., MRS Proceedings) and 6.02 (Physical Review B 82, 075208, 2010). So these values are this method's, and aren't known to be a real contact's.", "properties": {}}, "notes": ["across this face the ordered alloy is a stack of pure planes, and each face is tried with only three of its four endings, so which parent compound's layer the contact meets, and a surplus of up to a plane, needn't be a preference", "on this polar face the barrier is rough, as the potential's slope in the semiconductor's middle is followed in a straight line to the face", "every interface is clean and at 0 K; the search lets the outer 3 to 4 Å of each crystal mix, which for a reactive metal can take up most or all of the contact, as that may be only 11 Å thick", "the search is short and can miss the lowest arrangement, and the barriers have no image lowering or band bending", "the k-mesh is shifted to leave out the zone's centre, so states at a band's very edge aren't sampled; a negative barrier means that the Fermi level lies in the band, and its size is rough", "VASP supplied the band edges' small steps from the k-mesh to the true extrema, and the spin–orbit shift", "the two mixed elements' chemical potentials differ as the energies of formation of AlN and GaN do, or as nearly as the contact allows", "in choosing the cells, any more or less N than a stoichiometric face has was priced at whichever end of the semiconductor's range of chemical potentials favours it least", "AlGaN₂ is an ordered crystal, which stands for the alloy with equal parts", "the search could add or remove outer atoms, so the element that meets the contact needn't be the one that usually ends this face"], "caution": "Some of these results are doubtful; see the notes after them.", "electron_barrier_eV": 1.23, "hole_barrier_eV": 2.95, "hse06_band_gap_eV": 4.18, "interface_energy_J_per_m2": -1.07, "interface_energy_with_no_reservoir_J_per_m2": 0.57, "values_are": "means over the cells", "cells_without_a_result": 0, "barrier_standard_error_eV": 0.27, "barrier_standard_error_is": "from the 0.27 eV by which such a contact's cells usually scatter", "chemical_potentials_against_the_elements_eV": {"Al": -2.6, "Ga": -0.65, "N": -0.65, "Zr": -0.63, "Si": -1.25}, "cells": [{"contact_face": "(100)", "contact_strains_percent": [2.9, -5.1], "area_angstrom2": 34.3, "formula": "Al16Ga16N38Si6Zr17", "electron_barrier_eV": 1.23, "hole_barrier_eV": 2.95, "interface_energy_J_per_m2": -1.07, "rough_electron_barrier_at_the_opposite_face_eV": 1.95, "k_mesh": [6, 4, 1], "largest_force_eV_per_angstrom": 0.045, "relaxation_settled": true, "thickest_mixed_layer_angstrom": 1.6, "contact_atoms": 23, "contact_atoms_over_3.6_angstrom_from_the_semiconductors": 8, "structure_from_the_learned_potential": {"lattice_angstrom": [[4.718, 2.724, 0.0], [-3.145, 5.448, 0.0], [1.538, -0.256, 35.101]], "species": ["Si", "Si", "Zr", "Zr", "Zr", "Zr", "N", "N", "Zr", "N", "N", "Zr", "Ga", "Ga", "N", "N", "N", "N", "Ga", "Ga", "Al", "Al", "Al", "Al", "N", "N", "N", "N", "Ga", "Ga", "Ga", "Ga", "N", "N", "N", "N", "Al", "Al", "Al", "Al", "N", "N", "N", "N", "Ga", "Ga", "Ga", "Ga", "N", "N", "N", "N", "Al", "Al", "Al", "Al", "N", "N", "N", "N", "Ga", "Ga", "Ga", "Ga", "N", "N", "N", "N", "Al", "Al", "Al", "Al", "N", "N", "N", "N", "Zr", "Zr", "Zr", "N", "N", "Si", "Si", "Zr", "Zr", "Zr", "Zr", "Si", "Si", "Zr", "Zr", "Zr", "Zr"], "cartesian_positions_angstrom": [[-1.215, 4.499, -14.289], [1.154, 5.833, -14.22], [4.37, 2.983, -13.329], [1.081, 3.275, -13.213], [2.82, 5.705, -11.854], [-0.516, 5.977, -11.776], [2.834, 3.214, -11.748], [-0.074, 3.889, -11.453], [1.367, 8.214, -10.319], [1.592, 6.134, -10.1], [1.552, 1.108, -9.898], [1.376, 3.199, -10.135], [1.582, 6.253, -8.046], [-1.518, 6.37, -7.928], [1.618, 8.116, -7.377], [1.576, 2.735, -7.279], [0.011, 5.481, -7.256], [3.109, 5.438, -7.225], [3.181, 3.669, -7.998], [-0.066, 3.649, -7.816], [-1.585, 2.718, -5.341], [0.005, 5.465, -5.354], [0.008, -0.016, -5.418], [1.579, 2.727, -5.367], [1.571, 6.362, -4.808], [-1.582, 6.354, -4.832], [3.159, 3.618, -4.827], [0.0, 3.637, -4.824], [1.573, 6.356, -2.846], [-1.573, 6.356, -2.846], [3.145, 3.632, -2.846], [0.0, 3.632, -2.846], [-1.573, 2.724, -2.178], [0.0, 5.448, -2.178], [0.0, 0.0, -2.178], [1.573, 2.724, -2.178], [-1.573, 2.724, -0.286], [0.0, 5.448, -0.286], [0.0, 0.0, -0.286], [1.573, 2.724, -0.286], [1.573, 6.356, 0.286], [-1.573, 6.356, 0.286], [3.145, 3.632, 0.286], [0.0, 3.632, 0.286], [1.573, 6.356, 2.252], [-1.573, 6.356, 2.252], [3.145, 3.632, 2.252], [0.0, 3.632, 2.252], [-1.573, 2.724, 2.919], [0.0, 5.448, 2.919], [0.0, 0.0, 2.919], [1.573, 2.724, 2.919], [-1.573, 2.723, 4.794], [0.003, 5.447, 4.796], [0.002, 0.002, 4.802], [1.573, 2.726, 4.795], [1.574, 6.352, 5.398], [-1.565, 6.36, 5.396], [3.141, 3.634, 5.398], [-0.004, 3.629, 5.406], [1.594, 0.924, 7.328], [3.132, 3.642, 7.334], [1.583, 6.348, 7.333], [-0.016, 3.62, 7.344], [0.01, 0.012, 7.974], [0.01, 5.44, 8.046], [1.562, 2.734, 8.061], [3.134, 5.439, 8.075], [0.056, 0.068, 9.794], [0.062, 5.392, 9.891], [1.518, 2.774, 9.921], [3.114, 5.408, 9.957], [-1.535, 6.372, 10.557], [1.596, 6.448, 10.562], [3.177, 3.577, 10.577], [-0.07, 3.6, 10.641], [0.144, 7.308, 12.042], [-1.528, 4.729, 12.326], [0.056, 2.002, 12.73], [4.459, 2.678, 13.487], [1.957, 1.292, 13.495], [2.613, 5.506, 14.186], [0.45, 4.296, 14.182], [-1.945, 5.46, 15.178], [2.72, 2.828, 14.93], [1.081, 5.674, 16.508], [-0.35, 2.706, 16.403], [4.245, 2.85, 17.39], [1.947, 1.519, 17.392], [2.026, 4.045, 18.586], [-1.338, 4.386, 18.56], [0.256, 1.686, 19.677], [0.45, 6.777, 19.674]]}, "structure_relaxed_in_r2scan": {"lattice_angstrom": [[4.718, 2.724, 0.0], [-3.145, 5.448, 0.0], [1.338, -0.46, 34.912]], "species": ["Si", "Si", "Zr", "Zr", "Zr", "Zr", "N", "N", "Zr", "N", "N", "Zr", "Ga", "Ga", "N", "N", "N", "N", "Ga", "Ga", "Al", "Al", "Al", "Al", "N", "N", "N", "N", "Ga", "Ga", "Ga", "Ga", "N", "N", "N", "N", "Al", "Al", "Al", "Al", "N", "N", "N", "N", "Ga", "Ga", "Ga", "Ga", "N", "N", "N", "N", "Al", "Al", "Al", "Al", "N", "N", "N", "N", "Ga", "Ga", "Ga", "Ga", "N", "N", "N", "N", "Al", "Al", "Al", "Al", "N", "N", "N", "N", "Zr", "Zr", "Zr", "N", "N", "Si", "Si", "Zr", "Zr", "Zr", "Zr", "Si", "Si", "Zr", "Zr", "Zr", "Zr"], "cartesian_positions_angstrom": [[-1.077, 4.545, -14.235], [1.394, 5.947, -14.15], [4.563, 3.108, -13.268], [1.255, 3.37, -13.188], [3.046, 5.761, -11.692], [-0.363, 6.091, -11.75], [2.979, 3.297, -11.688], [0.098, 4.051, -11.475], [1.495, 8.316, -10.241], [1.644, 6.237, -10.099], [1.691, 1.123, -9.847], [1.475, 3.174, -10.129], [1.577, 6.242, -8.051], [-1.485, 6.375, -7.889], [1.618, 8.122, -7.379], [1.573, 2.74, -7.273], [0.026, 5.436, -7.255], [3.102, 5.446, -7.205], [3.17, 3.682, -7.963], [-0.112, 3.616, -7.982], [-1.581, 2.726, -5.349], [0.01, 5.445, -5.374], [0.003, -0.016, -5.428], [1.571, 2.735, -5.389], [1.568, 6.362, -4.792], [-1.58, 6.353, -4.824], [3.156, 3.622, -4.81], [0.001, 3.633, -4.792], [1.573, 6.356, -2.846], [-1.573, 6.356, -2.846], [3.145, 3.632, -2.846], [0.0, 3.632, -2.846], [-1.573, 2.724, -2.178], [0.0, 5.448, -2.178], [0.0, 0.0, -2.178], [1.573, 2.724, -2.178], [-1.573, 2.724, -0.286], [0.0, 5.448, -0.286], [0.0, 0.0, -0.286], [1.573, 2.724, -0.286], [1.573, 6.356, 0.286], [-1.573, 6.356, 0.286], [3.145, 3.632, 0.286], [0.0, 3.632, 0.286], [1.573, 6.356, 2.252], [-1.573, 6.356, 2.252], [3.145, 3.632, 2.252], [0.0, 3.632, 2.252], [-1.573, 2.724, 2.919], [0.0, 5.448, 2.919], [0.0, 0.0, 2.919], [1.573, 2.724, 2.919], [-1.571, 2.72, 4.81], [-0.002, 5.444, 4.81], [-0.0, 0.001, 4.813], [1.573, 2.722, 4.808], [1.572, 6.352, 5.375], [-1.571, 6.358, 5.396], [3.141, 3.628, 5.391], [0.002, 3.627, 5.395], [1.574, 0.921, 7.36], [3.133, 3.628, 7.354], [1.579, 6.352, 7.322], [0.007, 3.618, 7.358], [-0.0, -0.011, 7.974], [0.008, 5.445, 8.005], [1.573, 2.725, 8.069], [3.139, 5.451, 8.001], [-0.042, 0.013, 9.847], [0.007, 5.436, 9.869], [1.625, 2.76, 10.003], [3.135, 5.406, 9.89], [-1.605, 6.327, 10.516], [1.582, 6.373, 10.542], [3.211, 3.661, 10.502], [-0.048, 3.616, 10.578], [0.758, 6.22, 12.661], [-1.5, 4.644, 12.224], [0.089, 1.764, 12.497], [4.396, 2.644, 13.35], [1.956, 1.204, 13.38], [2.822, 5.432, 14.191], [0.319, 3.984, 14.185], [-1.941, 5.335, 15.061], [2.703, 2.728, 14.738], [1.088, 5.538, 16.368], [-0.34, 2.56, 16.404], [4.23, 2.687, 17.267], [1.98, 1.382, 17.277], [2.02, 3.918, 18.468], [-1.333, 4.263, 18.441], [0.26, 1.548, 19.534], [0.444, 6.649, 19.571]]}}], "notes_on_the_results": {"notes": ["in cell 1 one or more of the contact's atoms have at least four N neighbours, as in their nitride, which the mixed layer's thickness can miss; the barrier is that of this reacted interface", "in cell 1 the two interfaces together hold much more N than the semiconductor's formula gives, as the search could add and remove atoms; a real contact with less N to draw on could have another barrier", "in its cell the two crystals have mixed, so the interface isn't abrupt: the barrier there is that of the mixed layer found, and not of the contact's own crystal and face, and the interface energy includes the heat of that reaction, as far as this thin cell and short search let it go", "the search could add or remove atoms at the chemical potentials given, as if from a reservoir, and the interface energy includes what that gained; had the two crystals been their only source, with pure elements left over or the alloy's proportions shifted, the same cells would give 0.57 J/m², or less if those elements reacted in turn"]}, "run_times": ["structure search with the learned potential PET-MAD, 4 runs (70 to 135 atoms): 368 to 709 s each on 16 vCPUs (AMD EPYC, Intel Xeon).", "r²SCAN relaxation in our DFT code (93 atoms): 305 s on 16 vCPUs (Intel Xeon).", "r²SCAN single point in our DFT code (93 atoms): 296 s on 16 vCPUs (Intel Xeon)."]}